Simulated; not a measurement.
{"formula": "La2Ir3Ge5", "space_group": "Ibam", "property": "relaxed structure and formation energy", "method": {"name": "r²SCAN", "program": "dft", "known_error": "On alloys and other crystals with few anions or none in our tests, it missed measured formation enthalpies by 0.05 eV per atom and volumes by 1.5% on average. Its competing phases and elements may have used one too. Put on one zero, their energies agreed within 0.13 meV per atom in nine of ten, but about one magnetic run in fifty ended in another state."}, "notes": ["A learned potential took the relaxation's first steps, and DFT finished it. No distortion of lower symmetry was looked for, except any that an order of spins or orbitals brings, so the crystal may be unstable against one.", "The values with spin–orbit coupling rest on a further run, with no atom moved. All the others leave it out.", "The hull is built from a list of measured and predicted phases of these elements, in the same method. Most of those were relaxed by a learned potential and then loosely by DFT, which in a few left the potential's cell as it was.", "In our tests the cohesive energies of 22 transition metals missed by 0.4 eV per atom on average, and a compound carries its elements' errors in proportion.", "The states at the Fermi level are averaged over about 0.1 eV.", "A label such as Ir1 counts that element's sites, in the structure's order.", "The formation energy is relative to double hcp La, fcc Ir and diamond Ge.", "Our list of phases has no other structure of this formula, so none was compared."], "structure": {"cell": {"a": 10.264, "b": 12.06, "c": 6.123}, "sites": [["La", "8j", 0.2306, 0.3685, 0], ["Ir", "4a", 0, 0, 0.25], ["Ir", "8j", 0.111, 0.6403, 0], ["Ge", "4b", 0.5, 0, 0.25], ["Ge", "8g", 0, 0.2278, 0.25], ["Ge", "8j", 0.1561, 0.1019, 0]], "relaxed_in": "r²SCAN", "before_relaxation": {"source": "a calculated one from the Materials Project", "space_group": "Ibam", "cell": {"a": 10.266, "b": 12.063, "c": 6.121}, "sites": [["La", "8j", 0.2301, 0.3684, 0], ["Ir", "4a", 0, 0, 0.25], ["Ir", "8j", 0.1107, 0.6406, 0], ["Ge", "4b", 0.5, 0, 0.25], ["Ge", "8g", 0, 0.227, 0.25], ["Ge", "8j", 0.1565, 0.1017, 0]]}}, "values": {"formation_energy_eV_per_atom": -0.833, "energy_above_hull_meV_per_atom": 0, "cohesive_energy_eV_per_atom": 5.7, "band_gap_eV": 0.0, "states_at_fermi_level_per_eV_per_atom": 0.36, "unenhanced_sommerfeld_coefficient_mJ_per_K2_per_mol_of_atoms": 0.86, "density_g_per_cm3": 10.67, "volume_Å3_per_atom": 18.95, "magnetic_order": "none", "formation_energy_with_spin_orbit_eV_per_atom": -0.824, "band_gap_with_spin_orbit_eV": 0.0, "states_at_fermi_level_with_spin_orbit_per_eV_per_atom": 0.35, "dimensions_of_bonding": 3, "is_polar": false, "nearest_neighbours_Å": {"Ir–Ge": 2.44, "La–Ge": 3.05}, "neighbours": {"La": "10 Ge at 3.05 to 3.37 Å and 7 Ir at 3.20 to 3.54 Å", "Ir1": "6 Ge (4 at 2.53 and 2 at 2.75 Å), 2 Ir at 3.06 Å and 4 La at 3.54 Å", "Ir2": "5 Ge (1 at 2.44, 2 at 2.48 and 2 at 2.55 Å) and 5 La at 3.20 to 3.51 Å", "Ge1": "4 Ir at 2.55 Å, 2 Ge at 3.06 Å and 4 La at 3.23 Å", "Ge2": "3 Ir (2 at 2.48 and 1 at 2.75 Å), 2 Ge at 2.69 Å and 4 La (2 at 3.29 and 2 at 3.37 Å) [3 more Ge at 3.06 to 3.28 Å]", "Ge3": "3 Ir (1 at 2.44 and 2 at 2.53 Å), 2 Ge at 2.69 Å and 4 La (1 at 3.05, 2 at 3.29 and 1 at 3.30 Å)"}, "lowest_mixture_of_other_formulas": [{"formula": "LaIr2Ge2", "space_group": "P4/nmm", "share_of_atoms": 0.5, "formation_energy_eV_per_atom": -0.869, "structure_is_from": "the Materials Project"}, {"formula": "LaIrGe3", "space_group": "I4mm", "share_of_atoms": 0.5, "formation_energy_eV_per_atom": -0.774, "structure_is_from": "the Materials Project"}], "energy_above_that_mixture_meV_per_atom": -11}, "measured": ["The measured superconducting critical temperature is 1.8 K, by resistivity, susceptibility and heat capacity, on a polycrystal (Singh and Ramakrishnan, Physical Review B, 2004)."], "notes_on_the_results": {"notes": ["The relaxed crystal is itself among the listed phases, one from the Materials Project, and the Materials Project or the COD lists a sample in its space group.", "No lower state came from starting with parallel or opposed spins."]}, "run_times": {"relaxation_and_ground_state": ["r²SCAN single point, 2 runs (20 atoms): 21 s (96 k-points, light settings) and 31 s (32 k-points, spin-polarised) on 4 vCPUs (AMD EPYC).", "r²SCAN single point, 10 runs: from 9 s (20 atoms, 128 k-points, light settings) to 48 s (40 atoms, 64 k-points, spin-polarised, light settings) on 16 vCPUs (AMD EPYC), summing to 3.6 min.", "r²SCAN relaxation, 2 runs (20 atoms): 21 s (96 k-points, 5 steps) and 32 s (256 k-points, 4 steps) on 16 vCPUs (AMD EPYC).", "r²SCAN single point with band energies (20 atoms, 144 k-points, bands at 122 k-points): 34 s on 16 vCPUs (AMD EPYC).", "r²SCAN single point with density of states (20 atoms, 45 k-points, 360-point k-mesh for the density of states): 16 s on 16 vCPUs (AMD EPYC).", "r²SCAN+SOC single point with density of states (20 atoms, 45 k-points, 360-point k-mesh for the density of states): 61 s on 16 vCPUs (AMD EPYC).", "Together these used 1.7 vCPU-hours."]}}